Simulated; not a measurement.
{"property": "capture of carriers at a defect's level", "host": "4H-SiC", "formula": "SiC", "space_group": "P6_3mc", "defect": "Al on a site of Si next to vanadium (V, which isn't a vacancy) on a site of Si", "symbol": "Al_Si–V_Si", "level": "(0/-1)", "lies_on": "the hexagonal site of Si and the quasi-cubic site of Si", "series": ["Capture at the levels of Al_Si–V_Si in 4H-SiC", "Capture at the (0/-1) level of Al_Si in 4H-SiC, alone and with a neighbouring defect", "Capture at the (0/-1) level of V_Si in 4H-SiC, alone and with a neighbouring defect"], "method": "Every value is calculated by DFT, and not measured, in our plane-wave PAW DFT code. Each is under its method's name: the screened hybrid HSE06; DD-r²SCAN, which is r²SCAN with a share of 1/ε∞ = 0.151 of unscreened exact exchange; the middle-range hybrid HISS; or plain r²SCAN, whose gap is too narrow. The cell has 160 sites, on r²SCAN's lattice, with a shifted 2×2×2 k-mesh and smooth cutoffs centred on 390 eV (HSE06, DD-r²SCAN, HISS and r²SCAN). Each charge's start came from a search of many sites, shapes and spins in r²SCAN and HSE06, on an earlier build. HSE06 relaxed those starts. To find two states that a downhill path joins, one charge's structure is then given the other charge and relaxed. Each method relaxed both states at those spins, and followed each along the line through the minima, with closed shells kept unpolarised. Lower electronic states were searched for at both minima's structures, and not at the other points. The points take a looser SCF tolerance than the default, which moved a test's energy by under 0.2 meV. Where the carrier leaves its orbital on the defect, the difference of the two curves is extended as a straight line. Levels have Kumagai and Oba's correction (Phys. Rev. B 89, 195205), and count from that method's own band edges. The ions beyond the cell are added, as a second vibration that a point charge displaces, to the relaxation energies, Huang–Rhys factors, light, barriers and cross-sections. Cross-sections follow Alkauskas, Yan and Van de Walle (Phys. Rev. B 90, 075202), on each method's anharmonic curves. All take HSE06's electron–phonon coupling with the bands within 26 meV of the edge, uncorrected for the cell's charge, and a point charge's Sommerfeld factor at HSE06's harmonic mean mass. That analysis is by our own code. There is no spin–orbit coupling, dispersion term, vibrational entropy or narrowing of the gap by vibrations.", "lab_check": {"result": "This kind missed most of the marks that were set before it was compared with measurements. Only its levels passed. The figures are HSE06's, mostly for Si, Ge and GaN, and no gate oxide or silicon nitride was checked.", "levels": "Passed in HSE06 and DD-r²SCAN, and missed in the other two. 55 of 57 were found, and missed by 0.13 eV on average (10% of the gap), and by up to 0.67. DD-r²SCAN's missed by 0.13, HISS's by 0.18 and r²SCAN's by 0.28. Differences within a host missed by 0.14 eV, which is 90% of their mean size, though those over 0.2 eV had the right sign in 93% of pairs. The only three in oxides (Ga₂O₃ and ZnO) were all about 0.4 eV too shallow (34 to 71% of their depth). HSE06's gaps of GaN and AlN are 8% too narrow, and the other hybrids' 5 to 16% too wide. Oxides' gaps may be further off.", "relaxation_energies": "Missed. 20 were too large by 0.17 eV on average (53% of the measured mean), as an offset and not a factor, and the other hybrids' were larger still. In GaN about 0.07 eV of that comes from how the measured ones are defined. Changes within a host were good to 28%, and those over 0.1 eV had the right sign in 96% of pairs. Ten phonon energies were 37% too low, largely as they leave out the ions beyond the cell.", "light": "Missed. All 16 energies were too low, by 0.45 eV on average (17%; DD-r²SCAN's missed by 12% and HISS's by 11%) and by up to 1.3 in ZnO, though changes over 0.2 eV within a host all had the right sign. Ten widths in GaN were within 11% on average, but their order was unreliable.", "cross_sections": "Missed badly. 30 of 44 got a value. The 16 that release under three times their relaxation energy were off by a median factor of 10, and by up to 10⁵. The other 14 were off by a median factor of about 6,000, and by up to 10¹⁰ or more, nearly all too low, as were all 7 at attractive centres.", "barriers": "Missed. The cross-sections' own had a value for only 11, which missed by 0.02 eV on average, or as much as their size. Of the 16 classical barriers on the curves, 8 were under 0.1 eV, and the rest were 0.12 to 2.3 eV. So a high barrier or a small cross-section here doesn't show that the real capture is slow."}, "known_error": "A random sample, of 69 levels of 25 defects, was repeated in HSE06 in a cell about twice as large, at one k-point. In gaps over 2 eV the levels moved by 0.3% of the gap on average, the relaxation energies by 1.5% of their mean and the barriers by 5% of theirs. In narrower gaps those were 1.3%, 7% and 27%, the last mostly in a few cases. Cross-sections typically moved under twofold, but at worst by over 10⁵ (in Ge). By the later, fuller set of those repeats, about one in nine distances between the minima, and one in seven Huang–Rhys factors, moved by 10% or more. Searching 26 crossings in all coordinates changed their barriers by about 20% of their mean, and lowered 5 by over 0.1 eV. In a small cell, VASP's HSE06 repeated 172 sums of the two relaxation energies to 0.3% of their mean in the wider gaps, and to 0.5% in the narrower. In one more it ended in another electronic state, and was 55% higher. A barrier that rests on an extended curve is rough. Searching 61 defects again, with three times the random moves, found a lower state at 7 of their 183 stable charges (4%).", "definitions": "Q is the mass-weighted distance along the straight line from the higher charge's minimum (x = 0) to the lower's (x = 1). A charge's relaxation energy is its energy at the other's structure above its own minimum. Its phonon energy is from the cell's curvature along Q about that minimum, and its Huang–Rhys factor counts the phonons in its relaxation. A barrier on the curves is the least classical energy at which the two states meet, with the carrier at its band's edge. Tunnelling or a crossing off the line can make a real activation energy far lower, and a repulsive centre's field adds to it. Marcus's is (released − λ)²/4λ, for the mean relaxation energy λ, where the two are within twofold. A capture is inverted if it releases more than the final charge's relaxation energy. Light's energies are vertical ones, between the level and that band's edge. They're given where they lie in the gap and both charges keep the carrier on the defect, and don't show that it glows. A width is at half height, for a Gaussian. It takes one vibration along the line for all those in the cell, and so is narrower than they would give wherever soft and stiff ones both take part. A cross-section is for direct capture by many phonons alone, into one final structure, and is the coefficient over √(3kT/m), with the density-of-states mass. It leaves out capture through excited or hydrogen-like states, other vibrations, Auger capture and light, so a real one can be far larger. The carrier is taken to be in its band, though many oxides trap holes by themselves. A host's atom between the sites, with an empty site beside it, has sometimes just swung aside by about 1 Å, with its bonds whole. A small v is a vacancy.", "band_gap_eV": {"HSE06": 3.14, "DD-r²SCAN": 3.5, "HISS": 3.68, "r²SCAN": 2.61}, "level_above_valence_band_eV": {"HSE06": 1.54, "DD-r²SCAN": 1.67, "HISS": 1.5, "r²SCAN": 1.44}, "distance_between_the_minima_u½Å": {"HSE06": 0.58, "DD-r²SCAN": 0.58, "HISS": 0.61, "r²SCAN": 0.54}, "longest_move_of_an_atom_Å": {"HSE06": 0.06, "DD-r²SCAN": 0.06, "HISS": 0.07, "r²SCAN": 0.06}, "part_of_each_relaxation_energy_from_ions_beyond_the_cell_eV": 0.09, "states": [{"charge": 0, "net_spin_μB": 0, "structure_in_HSE06": "One Al lies on a 4-fold site of Si, with 4 C at 1.96 to 2.03 Å. One V lies on a 4-fold site of Si, with 4 C at 1.86 to 1.93 Å. Those two atoms are 3.11 Å apart.", "relaxation_energy_eV": {"HSE06": 0.36, "DD-r²SCAN": 0.36, "HISS": 0.39, "r²SCAN": 0.31}, "phonon_energy_meV": {"HSE06": 83, "DD-r²SCAN": 83, "HISS": 85, "r²SCAN": 81}, "Huang_Rhys_factor": {"HSE06": 4.0, "DD-r²SCAN": 4.0, "HISS": 4.3, "r²SCAN": 3.5}}, {"charge": -1, "net_spin_μB": 1, "structure_in_HSE06": "One Al lies on a 4-fold site of Si, with 4 C at 1.97 to 2.00 Å. One V lies on a 4-fold site of Si, with 4 C at 1.92 to 1.98 Å. Those two atoms are 3.09 Å apart.", "relaxation_energy_eV": {"HSE06": 0.36, "DD-r²SCAN": 0.36, "HISS": 0.4, "r²SCAN": 0.32}, "phonon_energy_meV": {"HSE06": 82, "DD-r²SCAN": 82, "HISS": 84, "r²SCAN": 80}, "Huang_Rhys_factor": {"HSE06": 4.1, "DD-r²SCAN": 4.1, "HISS": 4.5, "r²SCAN": 3.6}}], "electron_capture": {"reaction": "Al_Si–V_Si(0) + e⁻ → Al_Si–V_Si(-1)", "centre": "neutral", "energy_released_eV": {"HSE06": 1.6, "DD-r²SCAN": 1.83, "HISS": 2.18, "r²SCAN": 1.17}, "Marcus's_barrier_eV": {"HSE06": 1.08, "DD-r²SCAN": 1.5, "HISS": 2.0, "r²SCAN": 0.57}, "emitted_light_eV": {"HSE06": 1.24, "DD-r²SCAN": 1.47, "HISS": 1.78, "r²SCAN": 0.85}, "its_width_at_0_K_eV": {"HSE06": 0.43, "DD-r²SCAN": 0.43, "HISS": 0.46, "r²SCAN": 0.4}, "absorbed_light_that_frees_the_carrier_eV": {"HSE06": 1.96, "DD-r²SCAN": 2.19, "HISS": 2.58, "r²SCAN": 1.48}, "doubts_on_the_cross_section": "In HSE06 the capture releases over three times its relaxation energy, where one vibration gives far too little, and other routes usually take over. With the coupling at Al_Si–V_Si(0) instead, HSE06 gives 9.5e-23 cm².", "direct_multiphonon_cross_section_at_300_K_cm²": {"HSE06": 2.5e-21, "DD-r²SCAN": 8e-23, "HISS": 1.9e-24, "r²SCAN": 2.5e-19}, "its_range_among_the_hybrids_in_decades": 3.1, "in_HSE06": {"coupling_eV_per_u½Å": 0.014, "coupling_taken_at": "Al_Si–V_Si(-1)", "Sommerfeld_factor_at_300_K": 1.0, "coefficient_at_300_K_cm³_per_s": 4.9e-14, "cross_section_cm²": {"150 K": 2.6e-21, "450 K": 3.9e-21}, "its_activation_energy_near_300_K_eV": 0.01}}, "hole_capture": {"reaction": "Al_Si–V_Si(-1) + h⁺ → Al_Si–V_Si(0)", "centre": "attractive", "energy_released_eV": {"HSE06": 1.54, "DD-r²SCAN": 1.67, "HISS": 1.5, "r²SCAN": 1.44}, "Marcus's_barrier_eV": {"HSE06": 0.97, "DD-r²SCAN": 1.19, "HISS": 0.75, "r²SCAN": 1.0}, "emitted_light_eV": {"HSE06": 1.18, "DD-r²SCAN": 1.31, "HISS": 1.1, "r²SCAN": 1.12}, "its_width_at_0_K_eV": {"HSE06": 0.42, "DD-r²SCAN": 0.42, "HISS": 0.44, "r²SCAN": 0.4}, "absorbed_light_that_frees_the_carrier_eV": {"HSE06": 1.9, "DD-r²SCAN": 2.03, "HISS": 1.9, "r²SCAN": 1.76}, "doubts_on_the_cross_section": "In HSE06 the capture releases over three times its relaxation energy, where one vibration gives far too little, and other routes usually take over. An attractive centre often captures much faster through its hydrogen-like states.", "direct_multiphonon_cross_section_at_300_K_cm²": {"HSE06": 1.4e-19, "DD-r²SCAN": 1.8e-20, "HISS": 8.4e-19, "r²SCAN": 1.6e-19}, "its_range_among_the_hybrids_in_decades": 1.7, "in_HSE06": {"coupling_eV_per_u½Å": 0.017, "coupling_taken_at": "Al_Si–V_Si(0)", "Sommerfeld_factor_at_300_K": 13.0, "coefficient_at_300_K_cm³_per_s": 1.3e-12, "cross_section_cm²": {"150 K": 2.2e-19, "450 K": 1.8e-19}, "its_activation_energy_near_300_K_eV": 0.0}}, "agreement_between_methods": {"the_level_lies": {"in the gap's lower half": "HSE06, DD-r²SCAN and HISS", "in the gap's upper half": "r²SCAN"}, "the_lower_barrier_on_the_curves_is": {"neither, within 0.05 eV or both too high": "HSE06", "the hole's": "DD-r²SCAN and HISS", "the electron's": "r²SCAN"}, "the_electron's_capture_is": {"inverted": "HSE06, DD-r²SCAN, HISS and r²SCAN"}, "the_hole's_capture_is": {"inverted": "HSE06, DD-r²SCAN, HISS and r²SCAN"}, "range_of_λ_among_the_hybrids_as_percent_of_its_mean": 11}, "atoms_in_HSE06": {"orbital_that_takes_the_carrier": "By Löwdin's projections at x = 0.5 and one k-point, which can make like atoms differ, it has 82% on V1 (mostly d), and 1% on the half of the atoms that is furthest from the defect.", "bonds_and_near_distances_that_change_most_Å_from_0_to_-1": ["C1–V1 1.862 → 1.918", "C3–V1 1.922 → 1.975", "C2–V1 1.922 → 1.973", "C4–V1 1.927 → 1.978", "C1–Si2 1.882 → 1.843", "Si1–C1 1.881 → 1.843"], "columns": "atom | place at x = 0, in Å from the defect's middle | move to x = 1, in Å | moments at x = 0 and 1, in μB | Bader charges likewise", "nearest_atoms": ["Al1 | 0.00 -0.90 1.27 | 0.00 0.03 -0.01 | 0.00 0.00 | 2.37 2.37", "V1 | 0.00 0.90 -1.27 | 0.00 0.00 0.01 | 0.00 0.95 | 1.74 1.66", "C1 | 0.00 1.01 0.59 | 0.00 0.01 0.06 | 0.00 -0.01 | -2.38 -2.55", "C2 | 1.58 -0.01 -1.87 | 0.03 -0.04 -0.03 | 0.00 0.00 | -2.46 -2.60", "C3 | -1.58 -0.01 -1.87 | -0.03 -0.04 -0.03 | 0.00 0.00 | -2.46 -2.60", "C4 | 0.00 2.73 -1.88 | 0.00 0.05 0.00 | 0.00 0.00 | -2.47 -2.59", "C5 | 1.62 -1.80 0.62 | 0.00 0.00 0.00 | 0.00 0.00 | -2.92 -2.92", "C6 | -1.62 -1.81 0.62 | 0.00 0.00 0.00 | 0.00 0.00 | -2.92 -2.92", "C7 | 0.00 -0.86 3.25 | 0.00 0.00 0.01 | 0.00 0.00 | -2.90 -2.90"]}, "curves_in_HSE06": {"columns": "x | Q in u½Å | the cell's energy in eV above its own minimum, of Al_Si–V_Si(0) | of Al_Si–V_Si(-1). Brackets mark a point that the curve leaves out, as one charge's electrons are changing their state there or before it, and a dash one that wasn't obtained.", "points": ["-2.96 | -1.71 | 2.610 | 4.433", "-2.20 | -1.27 | 1.409 | 2.869", "-1.46 | -0.84 | 0.608 | 1.681", "-0.72 | -0.42 | 0.144 | 0.812", "0.00 | 0.00 | 0.000 | 0.272", "0.25 | 0.14 | 0.017 | 0.153", "0.50 | 0.29 | 0.068 | 0.068", "0.75 | 0.43 | 0.151 | 0.017", "1.00 | 0.58 | 0.267 | 0.000", "1.72 | 0.99 | 0.774 | 0.138", "2.51 | 1.45 | 1.609 | 0.595", "3.32 | 1.92 | 2.764 | 1.395", "4.18 | 2.42 | 4.298 | 2.594"]}, "host_crystal": {"primitive_cell_Å": ["3.0779 0.0000 0.0000", "-1.5390 2.6655 0.0000", "0.0000 0.0000 10.0772"], "supercell_matrix": [[0, 4, 0], [2, -1, -1], [-5, -2, 0]], "nearest_image_Å": 12.3, "means_over_directions_in_r²SCAN": {"optical_permittivity": 6.64, "static_permittivity": 10.0, "mean_longitudinal_optical_phonon_meV": 121}, "masses_of_one_band_and_valley_in_HSE06": {"electron": {"density_of_states": 0.35, "harmonic_mean": 0.34}, "hole": {"density_of_states": 1.6, "harmonic_mean": 0.68}}}, "run_times": ["HSE06 relaxation and search for lower electronic states in our DFT code, 3 runs (160 atoms): 27 to 31 s each on one H100.", "HSE06 in our DFT code: both charges' relaxations, the points of both curves, and the searches for lower electronic states (160 atoms): 207 s on one H100.", "HSE06 relaxation of the perfect supercell, and band edges in the primitive cell, in our DFT code (160 atoms): 12 s on one H200.", "HSE06 electron–phonon couplings with the band edges in our DFT code (160 atoms): 141 s on one H100.", "DD-r²SCAN in our DFT code: both charges' relaxations, the points of both curves, and the searches for lower electronic states (160 atoms): 212 s on one H100.", "DD-r²SCAN relaxation of the perfect supercell, and band edges in the primitive cell, in our DFT code (160 atoms): 15 s on one H100.", "HISS in our DFT code: both charges' relaxations, the points of both curves, and the searches for lower electronic states (160 atoms): 222 s on one H100.", "HISS relaxation of the perfect supercell, and band edges in the primitive cell, in our DFT code (160 atoms): 33 s on one H200.", "r²SCAN in our DFT code: both charges' relaxations, the points of both curves, and the searches for lower electronic states (160 atoms): 1,016 s on 32 vCPUs (AMD EPYC 9755).", "r²SCAN relaxation of the perfect supercell, and band edges in the primitive cell, in our DFT code (160 atoms): 17 s on 32 vCPUs (AMD EPYC)."]}